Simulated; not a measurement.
{"formula": "LiCdP", "space_group": "F-43m", "property": "relaxed structure and ground state", "method": {"name": "rev-vdW-DF2", "program": "VASP 6.6.1", "in_general": "The crystal is relaxed with density functional theory in VASP, a plane-wave PAW code, using rev-vdW-DF2, a nonlocal van der Waals functional, with spin. DFT starts from a learned potential's guess (PET-MAD or PET-OMat) where that lies near the starting structure, and from the starting structure too where the guess goes far. A few collinear magnetic orders are tried wherever a moment survives, and the relaxation keeps the starting symmetry unless such an order lowers it. All this is at 0 K, for perfectly ordered crystals, without zero-point energy, spin–orbit coupling or a Hubbard U. VASP gives the energies, forces and stresses, and our own optimiser moves the atoms and the cell, with the stress corrected for the finite cutoff."}, "structure": {"cell": {"a": 6.091}, "sites": [["Li", "4a", 0, 0, 0], ["Cd", "4b", 0.5, 0.5, 0.5], ["P", "4c", 0.25, 0.25, 0.25]], "relaxed_in": "rev-vdW-DF2", "starting_structure": "a calculated one from the Open Quantum Materials Database", "before_relaxation": {"space_group": "F-43m", "cell": {"a": 6.094}, "sites": [["Li", "4a", 0, 0, 0], ["Cd", "4b", 0.5, 0.5, 0.5], ["P", "4c", 0.25, 0.25, 0.25]]}}, "values": {"volume_Å3_per_atom": 18.83, "density_g_per_cm3": 4.42, "formation_energy_eV_per_atom": -0.479, "band_gap_eV": 0.56, "least_direct_gap_eV": 0.56, "magnetic_order": "none"}, "notes_on_the_results": {"notes": ["Relaxed LiCdP: space group F-43m, 3 atoms in the primitive cell, 18.83 Å³ per atom, 4.42 g/cm³", "Neighbours: Li has 4 P at 2.64 Å and 6 Cd at 3.05 Å [LiP₄ tetrahedron]. Cd has 4 P at 2.64 Å and 6 Li at 3.05 Å [CdP₄ tetrahedron]. P has 4 Cd at 2.64 Å and 4 Li at 2.64 Å [PCd₄Li₄ cube].", "Formation energy: −0.479 eV per atom, from bcc Li (space group Im-3m), hcp Cd (space group P6_3/mmc) and black P (space group Cmce; measured enthalpies usually start from red P or else from white P, which lies higher).", "Magnetism: no moments survive from a start with parallel spins.", "Band gap (rev-vdW-DF2): 0.56 eV, direct, at Γ."]}, "run_times": {"this_calculation": ["The learned potential PET-MAD, first guess at the structure, which DFT may not use (3 atoms): 7 s on 4 vCPUs (AMD EPYC).", "VASP, rev-vdW-DF2 single point, 3 runs (3 atoms): from 11 s (8×8×8 k-mesh) to 15 s (5×5×5 k-mesh, spin-polarised, light settings) on 16 vCPUs, summing to 38 s.", "The learned potential PET-OMat, finite-difference Hessian to precondition DFT's relaxation (3 atoms): 9 s on 4 vCPUs (Intel Xeon).", "VASP, rev-vdW-DF2 relaxation (3 atoms, 6×6×6 k-mesh, 3 steps): 29 s on 16 vCPUs (AMD EPYC).", "VASP, rev-vdW-DF2 single point with band energies (3 atoms, 7×7×7 k-mesh, bands at 91 k-points): 20 s on 16 vCPUs (Intel Xeon).", "Together these used 24 vCPU-minutes."]}}